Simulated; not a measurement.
{"formula": "PtAu2Zn3", "space_group": "P4/mmm", "property": "Mössbauer parameters", "of": {"nucleus": "197Au"}, "method": {"name": "r²SCAN", "program": "dft", "known_error": "Those of linear gold(I) were 11 to 38% too small, and those of square-planar gold(III) up to 1.9 mm/s off, most of all where the measured one is near zero."}, "notes": ["Spin–orbit coupling is left out, which can move the gradients at and beside Pt and Au. In our tests it moved some heavy elements' by next to nothing, and Bi's in Bi₂Se₃ by over half."], "values": {"sites": {"Au": {"isomer_shift_mm_per_s": null, "quadrupole_splitting_mm_per_s": 0.95, "Vzz_1e21_V_per_m2": 8.97, "asymmetry": 0, "Vzz_axis": "along c"}}}, "structure": {"cell": {"a": 2.925, "c": 10.627}, "sites": [["Pt", "1a", 0, 0, 0], ["Au", "2g", 0, 0, 0.3299], ["Zn", "1d", 0.5, 0.5, 0.5], ["Zn", "2h", 0.5, 0.5, 0.1562]], "relaxed_in": "r²SCAN", "starting_structure": "a calculated one from the Alexandria database"}, "ground_state": {"method": "r²SCAN", "program": "dft", "energy_above_hull_meV_per_atom": 22, "magnetic_order": "none"}, "notes_on_the_results": {"notes": ["The parameters are for atoms at rest. Velocities are for the γ ray of 77.3 keV. The splitting has the sign of eQVzz, for the ground level's tabulated quadrupole moment Q of +547 mb (Stone, IAEA, INDC(NDS)-0833, 2021).", "At Au the isomer shift comes out as +1.84 mm/s.", "By Löwdin's projections in the DFT code, Au's d orbitals hold 9.78 electrons, and dxy + dx²−y² − (dxz + dyz)/2 − dz² is −0.01, with z along the axis of Vzz. These counts move charge from anions to cations, so they compare only between sites with like neighbours, and to about 0.03 electron. A positive imbalance makes Vzz more positive, but uneven p orbitals, which aren't counted, often outweigh it.", "The isomer shift is against a source in Pt, from the density at the nucleus by a straight line that is fitted to the measured shifts of 12 sites. It misses those by nearly a fifth of their range, so the shift isn't given as a value."]}, "run_times": {"this_property": ["r²SCAN single point with electric field gradients (6 atoms, 4,410 k-points): 28 s on 4 vCPUs (Intel Xeon).", "r²SCAN single point with electric field gradients on a coarser k-mesh as a check (6 atoms, 1,936 k-points): 20 s on 4 vCPUs (Intel Xeon).", "r²SCAN single point (6 atoms, 972 k-points): 20 s on 4 vCPUs (AMD EPYC).", "Together these used 4.5 vCPU-minutes."]}}